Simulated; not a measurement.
{"series": "The resistance of the Σ29 (520)[001] symmetric tilt boundary in cubic conductors", "what_changes": "the conductor, and with it any crystal structure and the boundary's lowest form, such as which element lies on its plane", "about": "These values are gathered from the members' own records, and the series may have further members that aren't given here. A pair of members is compared in the methods that have both. The methods disagree on it if two put it in opposite orders, each by more than any stated margin, and it's otherwise too close to tell if one is within that margin. Signs are counted likewise. A percentage is null where the mean size is within the margin. Agreement between methods doesn't show that they're right.", "quantities": [{"quantity": "the specific resistance at 300 K, in fΩ m²", "methods_and_checks": [{"for": ["Cu (fcc)", "Al (fcc)", "Mo (bcc)", "Rh (fcc)"], "about": "Landauer transmission from plane-wave DFT, in r²SCAN, PBEsol and LAK (the meta-GGA of Lebeda, Aschebrock and Kümmel), across one flat, ordered boundary that r²SCAN relaxed from potentials' proposals. The resistance leaves out the perfect crystals' ballistic one. This method missed its lab check. As a share of what measured polycrystals show for each boundary crossed, which is itself uncertain by up to twofold, the median resistance of clean coincidence boundaries was about 90% in Al, 20% in Cu and 20% in Ni. Against less certain measurements it was about 50% in Au and 80% in Mo. Aluminium's coherent twin resisted 9 times as much as in its one measurement, in each of two programs. Earlier studies by this method missed too, as real boundaries in bulk metals resisted more than the calculated ones."}, {"for": ["Au (fcc)", "Ir (fcc)", "Ta (bcc)", "W (bcc)"], "about": "Landauer transmission from plane-wave DFT, in r²SCAN, PBEsol, LAK (the meta-GGA of Lebeda, Aschebrock and Kümmel) and PBEsol+SOC (with spin–orbit coupling), across one flat, ordered boundary that r²SCAN relaxed from potentials' proposals. The resistance leaves out the perfect crystals' ballistic one. This method missed its lab check. As a share of what measured polycrystals show for each boundary crossed, which is itself uncertain by up to twofold, the median resistance of clean coincidence boundaries was about 90% in Al, 20% in Cu and 20% in Ni. Against less certain measurements it was about 50% in Au and 80% in Mo. Aluminium's coherent twin resisted 9 times as much as in its one measurement, in each of two programs. Earlier studies by this method missed too, as real boundaries in bulk metals resisted more than the calculated ones."}, {"for": ["CoAl (CsCl type)"], "about": "The resistance leaves out the perfect crystals' ballistic one. We found no usable measurement of the resistance of a boundary or fault in such a compound. On elemental metals' clean boundaries this method missed its lab check, as in earlier studies, since real polycrystals resisted up to several times as much."}, {"for": ["CoSi2 (fluorite)", "RuAl (CsCl type)"], "about": "Landauer transmission from plane-wave DFT, in r²SCAN, PBEsol and LDA, across one flat, ordered boundary that r²SCAN relaxed from potentials' proposals. The resistance leaves out the perfect crystals' ballistic one. We found no usable measurement of the resistance of a boundary or fault in such a compound. On elemental metals' clean boundaries this method missed its lab check, as in earlier studies, since real polycrystals resisted up to several times as much."}, {"for": ["IrAl (CsCl type)"], "about": "Landauer transmission from plane-wave DFT, in r²SCAN, PBEsol, LAK (the meta-GGA of Lebeda, Aschebrock and Kümmel) and PBEsol+SOC (with spin–orbit coupling), across one flat, ordered boundary that r²SCAN relaxed from potentials' proposals. The resistance leaves out the perfect crystals' ballistic one. We found no usable measurement of the resistance of a boundary or fault in such a compound. On elemental metals' clean boundaries this method missed its lab check, as in earlier studies, since real polycrystals resisted up to several times as much."}, {"for": ["NiAl (CsCl type)", "NiSi2 (fluorite)", "RhAl (CsCl type)", "TiN (rock salt)"], "about": "Landauer transmission from plane-wave DFT, in r²SCAN, PBEsol and LAK (the meta-GGA of Lebeda, Aschebrock and Kümmel), across one flat, ordered boundary that r²SCAN relaxed from potentials' proposals. The resistance leaves out the perfect crystals' ballistic one. We found no usable measurement of the resistance of a boundary or fault in such a compound. On elemental metals' clean boundaries this method missed its lab check, as in earlier studies, since real polycrystals resisted up to several times as much."}, {"for": ["Pd (fcc)"], "about": "The resistance leaves out the perfect crystals' ballistic one. This method missed its lab check. As a share of what measured polycrystals show for each boundary crossed, which is itself uncertain by up to twofold, the median resistance of clean coincidence boundaries was about 90% in Al, 20% in Cu and 20% in Ni. Against less certain measurements it was about 50% in Au and 80% in Mo. Aluminium's coherent twin resisted 9 times as much as in its one measurement, in each of two programs. Earlier studies by this method missed too, as real boundaries in bulk metals resisted more than the calculated ones."}, {"for": ["Pt (fcc)"], "about": "The resistance leaves out the perfect crystals' ballistic one. This method missed its lab check. As a share of what measured polycrystals show for each boundary crossed, which is itself uncertain by up to twofold, the median resistance of clean coincidence boundaries was about 90% in Al, 20% in Cu and 20% in Ni. Against less certain measurements it was about 50% in Au and 80% in Mo. Aluminium's coherent twin resisted 9 times as much as in its one measurement, in each of two programs. Earlier studies by this method missed too, as real boundaries in bulk metals resisted more than the calculated ones."}], "members": [{"member": "Cu (fcc)", "r²SCAN": 0.147, "PBEsol": 0.147, "LAK": 0.151}, {"member": "Al (fcc)", "r²SCAN": 0.366, "PBEsol": 0.332, "LAK": 0.376}, {"member": "Au (fcc)", "r²SCAN": 0.256, "PBEsol": 0.28, "LAK": 0.233, "PBEsol+SOC": 0.313}, {"member": "CoAl (CsCl type)"}, {"member": "CoSi2 (fluorite)", "note": "In PBEsol and LDA: the program warned of lost moment.", "r²SCAN": 2.18, "PBEsol": 2.04, "LDA": 2.01}, {"member": "Ir (fcc)", "note": "In the transmission's longer slab r²SCAN leaves a force of 0.11 eV/Å on a relaxed atom.", "r²SCAN": 0.713, "PBEsol": 0.706, "LAK": 0.747, "PBEsol+SOC": 0.742}, {"member": "IrAl (CsCl type)", "note": "In the transmission's longer slab r²SCAN leaves a force of 0.25 eV/Å on a relaxed atom.", "r²SCAN": 10.4, "PBEsol": 8.85, "LAK": 13.7, "PBEsol+SOC": 9.86}, {"member": "Mo (bcc)", "r²SCAN": 1.03, "PBEsol": 0.978, "LAK": 1.09}, {"member": "NiAl (CsCl type)", "r²SCAN": 0.822, "PBEsol": 0.783, "LAK": 0.87}, {"member": "NiSi2 (fluorite)", "note": "Few or none of the search's random starts led straight to this form, so a lower one may well exist. In the transmission's longer slab r²SCAN leaves a force of 0.15 eV/Å on a relaxed atom.", "r²SCAN": 4.13, "PBEsol": 3.49, "LAK": 4.55}, {"member": "Pd (fcc)"}, {"member": "Pt (fcc)"}, {"member": "Rh (fcc)", "note": "In the transmission's longer slab r²SCAN leaves a force of 0.10 eV/Å on a relaxed atom.", "r²SCAN": 0.474, "PBEsol": 0.484, "LAK": 0.46}, {"member": "RhAl (CsCl type)", "note": "In the transmission's longer slab r²SCAN leaves a force of 0.14 eV/Å on a relaxed atom.", "r²SCAN": 4.21, "PBEsol": 3.92, "LAK": 4.76}, {"member": "RuAl (CsCl type)", "note": "Few or none of the search's random starts led straight to this form, so a lower one may well exist. In PBEsol and LDA: the program warned of lost moment.", "r²SCAN": 2.38, "PBEsol": 2.14, "LDA": 2.11}, {"member": "Ta (bcc)", "r²SCAN": 0.76, "PBEsol": 0.702, "LAK": 0.839, "PBEsol+SOC": 0.717}, {"member": "TiN (rock salt)", "note": "In the transmission's longer slab r²SCAN leaves a force of 0.19 eV/Å on a relaxed atom.", "r²SCAN": 1.53, "PBEsol": 1.48, "LAK": 1.55}, {"member": "W (bcc)", "note": "In the transmission's longer slab r²SCAN leaves a force of 0.12 eV/Å on a relaxed atom.", "r²SCAN": 1.47, "PBEsol": 1.33, "LAK": 1.72, "PBEsol+SOC": 1.55}]}]}